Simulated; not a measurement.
{"formula": "Pb2AuI7", "space_group": "P-1", "property": "relaxed structure and formation energy", "method": {"name": "r²SCAN+rVV10", "program": "dft", "known_error": "On compounds with a large volume per atom in our tests, it missed measured formation enthalpies by 0.06 eV per atom and volumes by 1.7% on average. Its competing phases and elements may have used any of our builds. Put on one zero, their energies agreed within 0.13 meV per atom in nine of ten, but about one magnetic run in fifty ended in another state."}, "notes": ["A learned potential took the relaxation's first steps, and DFT finished it. No distortion of lower symmetry was looked for, except any that an order of spins or orbitals brings, so the crystal may be unstable against one.", "The values with spin–orbit coupling rest on a further run, with no atom moved. All the others leave it out. In our tests on four compounds of Pb, formation energies lay 0.12 eV per atom below measured enthalpies on average without the coupling, and 0.03 below with it.", "The hull is built from a list of measured and predicted phases of these elements, in the same method. Most of those were relaxed by a learned potential and then loosely by DFT, which in a few left the potential's cell as it was.", "In our tests the cohesive energies of 22 transition metals missed by 0.4 eV per atom on average, and a compound carries its elements' errors in proportion.", "Without spin–orbit coupling, which lowers free atoms of Tl, Pb, Bi and Po, the cohesive energy is too high.", "A label such as I1 counts that element's sites, in the structure's order.", "The formation energy is relative to fcc Pb, fcc Au and solid I₂.", "Our list of phases has no other structure of this formula, so none was compared.", "With spin–orbit coupling a gap in r²SCAN+rVV10 is usually too narrow, so it needn't be nearer the real one than the gap without."], "caution": "Some of these results are doubtful; see the notes after them.", "structure": {"cell": {"a": 4.53, "b": 7.454, "c": 12.251, "alpha": 76.01, "beta": 84.22, "gamma": 73.19}, "sites": [["Pb", "2i", 0.3413, 0.2267, 0.6415], ["Au", "1a", 0, 0, 0], ["I", "1b", 0, 0, 0.5], ["I", "2i", 0.0197, 0.8997, 0.8045], ["I", "2i", 0.2367, 0.2904, 0.9049], ["I", "2i", 0.3007, 0.4634, 0.3629]], "relaxed_in": "r²SCAN+rVV10", "before_relaxation": {"source": "a calculated one from the Open Quantum Materials Database", "space_group": "P-1", "cell": {"a": 4.654, "b": 7.634, "c": 12.369, "alpha": 75.54, "beta": 82.94, "gamma": 72.96}, "sites": [["Pb", "2i", 0.333, 0.2298, 0.6406], ["Au", "1a", 0, 0, 0], ["I", "1b", 0, 0, 0.5], ["I", "2i", 0.0248, 0.9018, 0.803], ["I", "2i", 0.2319, 0.2881, 0.9016], ["I", "2i", 0.3034, 0.468, 0.3637]]}}, "values": {"formation_energy_eV_per_atom": -0.463, "energy_above_hull_meV_per_atom": 0, "cohesive_energy_eV_per_atom": 2.48, "band_gap_eV": 0.98, "gap_is_direct": false, "least_direct_gap_eV": 1.09, "density_g_per_cm3": 6.48, "volume_Å3_per_atom": 38.41, "magnetic_order": "none", "formation_energy_with_spin_orbit_eV_per_atom": -0.405, "band_gap_with_spin_orbit_eV": 0.87, "least_direct_gap_with_spin_orbit_eV": 1.02, "dimensions_of_bonding": 3, "is_polar": false, "nearest_neighbours_Å": {"Au–I": 2.66, "Pb–I": 3.14}, "neighbours": {"Pb": "8 I at 3.14 to 3.73 Å", "Au": "6 I (4 at 2.66 and 2 at 3.64 Å) [AuI₄ square]", "I1": "4 Pb (2 at 3.42 and 2 at 3.50 Å)", "I2": "1 Au at 2.66 Å and 2 Pb at 3.34 and 3.73 Å", "I3": "2 Au at 2.66 and 3.64 Å and 1 Pb at 3.34 Å", "I4": "3 Pb (1 at 3.14, 1 at 3.17 and 1 at 3.44 Å)"}, "lowest_mixture_of_other_formulas": [{"formula": "PbI2", "space_group": "P6_3mc", "share_of_atoms": 0.6, "formation_energy_eV_per_atom": -0.732, "structure_is_from": "the Materials Project"}, {"formula": "AuI3", "space_group": "P2_1/c", "share_of_atoms": 0.4, "formation_energy_eV_per_atom": -0.049, "structure_is_by_analogy": true}], "energy_above_that_mixture_meV_per_atom": -4}, "notes_on_the_results": {"notes": ["Through its 8 I, Pb shares faces with 2 Pb, edges with 3 Pb and 2 Au, and corners with 2 Pb. Through its 6 I, Au shares edges with 4 Pb and 2 Au.", "No moments survive from a start with parallel spins.", "The band gap is indirect, from a point near k = (0.12, 0.15, −0.1) to the zone-boundary point k = (0.5, 0.5, 0). The least direct gap lies at the zone-boundary point k = (0.5, 0, 0). Here k is in the reciprocal axes of the conventional cell.", "In our tests on compounds of Rh, Ir, Pd, Pt or Au with oxygen or a halogen, so narrow a gap in r²SCAN+rVV10 was typically 45 to 65% narrower than HSE06's, which may itself be too wide."]}, "run_times": {"relaxation_and_ground_state": ["r²SCAN+rVV10 single point (10 atoms, 24 k-points, spin-polarised): 8 s on 16 vCPUs (AMD EPYC).", "r²SCAN+rVV10 single point (10 atoms, 24 k-points): 13 s on 4 vCPUs (AMD EPYC).", "r²SCAN+rVV10 relaxation, 2 runs (10 atoms): 15 s (24 k-points, 8 steps) and 15 s (120 k-points, 2 steps) on 16 vCPUs (AMD EPYC).", "r²SCAN+rVV10 single point with band energies, 2 runs (10 atoms, 30 k-points): 15 s (bands at 98 k-points) and 16 s (bands at 131 k-points) on 16 vCPUs (AMD EPYC).", "r²SCAN+rVV10+SOC single point with band energies, 2 runs (10 atoms, 24 k-points): 19 s (bands at 13 k-points) and 44 s (with a search for the band edges over many further k-points) on 16 vCPUs.", "Together these used 36 vCPU-minutes."]}}